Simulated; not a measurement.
{"formula": "Al4GeS7", "space_group": "Pmn2_1", "property": "infrared spectrum", "method": {"name": "r²SCAN, from the harmonic vibrations at Γ and the Born charges", "program": "dft", "known_error": "In our tests of r²SCAN on 200 measured infrared and Raman lines of 41 crystals, half of the frequencies were within 1.6% and nine in ten within 7%, soft ones worst, but no intensity was compared with a measurement."}, "notes": ["By symmetry, the optical modes are 17A2, seen in Raman spectra alone; and 18A1 + 16B1 + 18B2, seen in both Raman and infrared spectra.", "Only a few kinds of bond are examined in naming a mode's motion, so it may also stretch others.", "The lines are at their harmonic, transverse frequencies. Stability away from Γ wasn't calculated. Intensities are areas, averaged over directions and for a mole of the formula as it's written. A relative one has the largest as 100, and is null where symmetry forbids the line. Brackets give the direction of the field that is absorbed. Only the main shares of the kinetic energy are given.", "The remaining notes are on the crystal's structure and ground state.", "The gap in r²SCAN is typically 20 to 30% too narrow, by our tests."], "values": {"infrared_active_lines": 52, "strongest_line_cm-1": 410, "its_intensity_km_per_mol": 1156, "total_intensity_km_per_mol": 5880, "highest_polar_longitudinal_frequency_cm-1": 553, "lines": [{"frequency_cm-1": 26, "symmetry": "A2", "relative_intensity": null, "raman_active": true, "kinetic_energy": "S 71%, Al 16%"}, {"frequency_cm-1": 52, "symmetry": "B1 (∥ a)", "relative_intensity": 1, "raman_active": true, "kinetic_energy": "S 79%"}, {"frequency_cm-1": 58, "symmetry": "B1 (∥ a)", "relative_intensity": 1, "raman_active": true, "kinetic_energy": "S 73%, Al 22%"}, {"frequency_cm-1": 65, "symmetry": "A1 (∥ c)", "relative_intensity": 0, "raman_active": true, "kinetic_energy": "S 77%"}, {"frequency_cm-1": 66, "symmetry": "A2", "relative_intensity": null, "raman_active": true, "kinetic_energy": "S 73%"}, {"frequency_cm-1": 69, "symmetry": "B2 (∥ b)", "relative_intensity": 0, "raman_active": true, "kinetic_energy": "S 93%"}, {"frequency_cm-1": 73, "symmetry": "A1 (∥ c)", "relative_intensity": 0, "raman_active": true, "kinetic_energy": "Ge 53%, S 40%"}, {"frequency_cm-1": 75, "symmetry": "B2 (∥ b)", "relative_intensity": 0, "raman_active": true, "kinetic_energy": "S 53%, Ge 33%"}, {"frequency_cm-1": 80, "symmetry": "A2", "relative_intensity": null, "raman_active": true, "kinetic_energy": "S 82%, Al 18%"}, {"frequency_cm-1": 85, "symmetry": "A1 (∥ c)", "relative_intensity": 0, "raman_active": true, "kinetic_energy": "S 91%"}, {"frequency_cm-1": 89, "symmetry": "B2 (∥ b)", "relative_intensity": 4, "raman_active": true, "kinetic_energy": "S 55%, Ge 31%"}, {"frequency_cm-1": 107, "symmetry": "B2 (∥ b)", "relative_intensity": 4, "raman_active": true, "kinetic_energy": "S 50%, Ge 39%"}, {"frequency_cm-1": 109, "symmetry": "A2", "relative_intensity": null, "raman_active": true, "kinetic_energy": "S 48%, Ge 37%, Al 15%"}, {"frequency_cm-1": 115, "symmetry": "B1 (∥ a)", "relative_intensity": 0, "raman_active": true, "kinetic_energy": "S 54%, Ge 32%"}, {"frequency_cm-1": 118, "symmetry": "A1 (∥ c)", "relative_intensity": 2, "raman_active": true, "kinetic_energy": "S 73%, Ge 22%"}, {"frequency_cm-1": 119, "symmetry": "A2", "relative_intensity": null, "raman_active": true, "kinetic_energy": "S 62%, Al 30%"}, {"frequency_cm-1": 121, "symmetry": "B1 (∥ a)", "relative_intensity": 3, "raman_active": true, "kinetic_energy": "S 70%, Al 15%"}, {"frequency_cm-1": 127, "symmetry": "B2 (∥ b)", "relative_intensity": 0, "raman_active": true, "kinetic_energy": "S 77%, Al 16%"}, {"frequency_cm-1": 133, "symmetry": "B1 (∥ a)", "relative_intensity": 0, "raman_active": true, "kinetic_energy": "S 59%, Al 41%"}, {"frequency_cm-1": 133, "symmetry": "A1 (∥ c)", "relative_intensity": 0, "raman_active": true, "kinetic_energy": "S 51%, Ge 30%, Al 19%"}, {"frequency_cm-1": 136, "symmetry": "B2 (∥ b)", "relative_intensity": 2, "raman_active": true, "kinetic_energy": "S 71%, Al 18%"}, {"frequency_cm-1": 147, "symmetry": "A2", "relative_intensity": null, "raman_active": true, "kinetic_energy": "S 51%, Al 47%"}, {"frequency_cm-1": 149, "symmetry": "A1 (∥ c)", "relative_intensity": 0, "raman_active": true, "kinetic_energy": "S 58%, Al 27%"}, {"frequency_cm-1": 159, "symmetry": "A1 (∥ c)", "relative_intensity": 0, "raman_active": true, "kinetic_energy": "S 53%, Al 32%"}, {"frequency_cm-1": 160, "symmetry": "B2 (∥ b)", "relative_intensity": 2, "raman_active": true, "kinetic_energy": "S 54%, Al 27%, Ge 20%"}, {"frequency_cm-1": 168, "symmetry": "A2", "relative_intensity": null, "raman_active": true, "kinetic_energy": "S 55%, Al 31%"}, {"frequency_cm-1": 179, "symmetry": "A1 (∥ c)", "relative_intensity": 1, "raman_active": true, "kinetic_energy": "S 60%, Al 38%"}, {"frequency_cm-1": 188, "symmetry": "B1 (∥ a)", "relative_intensity": 0, "raman_active": true, "kinetic_energy": "S 54%, Al 40%"}, {"frequency_cm-1": 193, "symmetry": "A2", "relative_intensity": null, "raman_active": true, "kinetic_energy": "S 50%, Al 50%"}, {"frequency_cm-1": 196, "symmetry": "B2 (∥ b)", "relative_intensity": 2, "raman_active": true, "kinetic_energy": "S 60%, Al 31%"}, {"frequency_cm-1": 200, "symmetry": "B1 (∥ a)", "relative_intensity": 4, "raman_active": true, "kinetic_energy": "S 61%, Al 39%"}, {"frequency_cm-1": 212, "symmetry": "A1 (∥ c)", "relative_intensity": 4, "raman_active": true, "kinetic_energy": "S 56%, Al 40%"}, {"frequency_cm-1": 226, "symmetry": "A2", "relative_intensity": null, "raman_active": true, "kinetic_energy": "S 65%, Al 34%"}, {"frequency_cm-1": 253, "symmetry": "B2 (∥ b)", "relative_intensity": 1, "raman_active": true, "kinetic_energy": "S 53%, Al 37%"}, {"frequency_cm-1": 255, "symmetry": "B1 (∥ a)", "relative_intensity": 3, "raman_active": true, "kinetic_energy": "S 49%, Al 41%"}, {"frequency_cm-1": 256, "symmetry": "A1 (∥ c)", "relative_intensity": 0, "raman_active": true, "kinetic_energy": "S 58%, Al 30%"}, {"frequency_cm-1": 263, "symmetry": "B2 (∥ b)", "relative_intensity": 5, "raman_active": true, "kinetic_energy": "S 52%, Al 35%"}, {"frequency_cm-1": 287, "symmetry": "A2", "relative_intensity": null, "raman_active": true, "kinetic_energy": "S 63%, Al 28%"}, {"frequency_cm-1": 296, "symmetry": "A1 (∥ c)", "relative_intensity": 0, "raman_active": true, "kinetic_energy": "S 62%, Al 29%"}, {"frequency_cm-1": 321, "symmetry": "B1 (∥ a)", "relative_intensity": 0, "raman_active": true, "kinetic_energy": "S 80%, Al 20%"}, {"frequency_cm-1": 327, "symmetry": "B2 (∥ b)", "relative_intensity": 7, "raman_active": true, "kinetic_energy": "S 83%, Al 16%"}, {"frequency_cm-1": 347, "symmetry": "B1 (∥ a)", "relative_intensity": 27, "raman_active": true, "kinetic_energy": "S 81%, Al 18%"}, {"frequency_cm-1": 359, "symmetry": "A1 (∥ c)", "relative_intensity": 11, "raman_active": true, "kinetic_energy": "S 90%"}, {"frequency_cm-1": 361, "symmetry": "A2", "relative_intensity": null, "raman_active": true, "kinetic_energy": "S 91%", "motion": "stretches Al–S"}, {"frequency_cm-1": 366, "symmetry": "B2 (∥ b)", "relative_intensity": 3, "raman_active": true, "kinetic_energy": "S 90%"}, {"frequency_cm-1": 381, "symmetry": "B2 (∥ b)", "relative_intensity": 0, "raman_active": true, "kinetic_energy": "Al 54%, S 46%", "motion": "stretches Al–S"}, {"frequency_cm-1": 382, "symmetry": "B1 (∥ a)", "relative_intensity": 4, "raman_active": true, "kinetic_energy": "S 62%, Al 38%", "motion": "stretches Al–S"}, {"frequency_cm-1": 384, "symmetry": "A2", "relative_intensity": null, "raman_active": true, "kinetic_energy": "S 59%, Al 40%", "motion": "stretches Al–S"}, {"frequency_cm-1": 389, "symmetry": "A1 (∥ c)", "relative_intensity": 54, "raman_active": true, "kinetic_energy": "S 56%, Al 44%", "motion": "stretches Al–S"}, {"frequency_cm-1": 404, "symmetry": "A2", "relative_intensity": null, "raman_active": true, "kinetic_energy": "S 53%, Al 47%", "motion": "stretches Al–S"}, {"frequency_cm-1": 407, "symmetry": "A1 (∥ c)", "relative_intensity": 0, "raman_active": true, "kinetic_energy": "Al 51%, S 49%", "motion": "stretches Al–S"}, {"frequency_cm-1": 409, "symmetry": "B1 (∥ a)", "relative_intensity": 3, "raman_active": true, "kinetic_energy": "S 50%, Al 49%", "motion": "stretches Al–S"}, {"frequency_cm-1": 410, "symmetry": "B2 (∥ b)", "relative_intensity": 100, "raman_active": true, "kinetic_energy": "Al 53%, S 47%", "motion": "stretches Al–S"}, {"frequency_cm-1": 422, "symmetry": "A2", "relative_intensity": null, "raman_active": true, "kinetic_energy": "S 51%, Al 49%", "motion": "stretches Al–S"}, {"frequency_cm-1": 424, "symmetry": "A1 (∥ c)", "relative_intensity": 3, "raman_active": true, "kinetic_energy": "S 51%, Al 49%", "motion": "stretches Al–S"}, {"frequency_cm-1": 431, "symmetry": "B1 (∥ a)", "relative_intensity": 6, "raman_active": true, "kinetic_energy": "Al 58%, S 42%", "motion": "stretches Al–S"}, {"frequency_cm-1": 438, "symmetry": "B2 (∥ b)", "relative_intensity": 28, "raman_active": true, "kinetic_energy": "Al 57%, S 43%", "motion": "stretches Al–S"}, {"frequency_cm-1": 441, "symmetry": "B1 (∥ a)", "relative_intensity": 63, "raman_active": true, "kinetic_energy": "Al 53%, S 47%", "motion": "stretches Al–S"}, {"frequency_cm-1": 445, "symmetry": "B2 (∥ b)", "relative_intensity": 1, "raman_active": true, "kinetic_energy": "Al 59%, S 41%", "motion": "stretches Al–S"}, {"frequency_cm-1": 450, "symmetry": "A1 (∥ c)", "relative_intensity": 4, "raman_active": true, "kinetic_energy": "Al 60%, S 40%", "motion": "stretches Al–S"}, {"frequency_cm-1": 457, "symmetry": "A2", "relative_intensity": null, "raman_active": true, "kinetic_energy": "Al 58%, S 42%", "motion": "stretches Al–S"}, {"frequency_cm-1": 481, "symmetry": "A1 (∥ c)", "relative_intensity": 68, "raman_active": true, "kinetic_energy": "Al 62%, S 38%", "motion": "stretches Al–S"}, {"frequency_cm-1": 485, "symmetry": "B1 (∥ a)", "relative_intensity": 5, "raman_active": true, "kinetic_energy": "Al 56%, S 44%", "motion": "stretches Al–S"}, {"frequency_cm-1": 487, "symmetry": "B2 (∥ b)", "relative_intensity": 2, "raman_active": true, "kinetic_energy": "Al 61%, S 39%", "motion": "stretches Al–S"}, {"frequency_cm-1": 492, "symmetry": "A2", "relative_intensity": null, "raman_active": true, "kinetic_energy": "Al 58%, S 41%", "motion": "stretches Al–S"}, {"frequency_cm-1": 503, "symmetry": "A2", "relative_intensity": null, "raman_active": true, "kinetic_energy": "Al 55%, S 45%", "motion": "stretches Al–S"}, {"frequency_cm-1": 506, "symmetry": "A1 (∥ c)", "relative_intensity": 10, "raman_active": true, "kinetic_energy": "Al 58%, S 42%", "motion": "stretches Al–S"}, {"frequency_cm-1": 512, "symmetry": "B1 (∥ a)", "relative_intensity": 59, "raman_active": true, "kinetic_energy": "Al 60%, S 39%", "motion": "stretches Al–S"}, {"frequency_cm-1": 550, "symmetry": "B2 (∥ b)", "relative_intensity": 4, "raman_active": true, "kinetic_energy": "Al 61%, S 39%", "motion": "stretches Al–S"}]}, "structure": {"cell": {"a": 15.062, "b": 6.283, "c": 6.061}, "sites": [["Al", "4b", 0.1219, 0.1763, 0], ["Al", "4b", 0.2497, 0.3281, 0.4698], ["Ge", "2a", 0, 0.6766, 0.6667], ["S", "2a", 0, 0.324, 0.8476], ["S", "4b", 0.1165, 0.825, 0.9052], ["S", "4b", 0.1253, 0.1848, 0.3623], ["S", "4b", 0.2456, 0.3288, 0.8528]], "relaxed_in": "r²SCAN", "starting_structure": "a calculated one from the Alexandria database"}, "ground_state": {"method": "r²SCAN", "program": "dft", "energy_above_hull_meV_per_atom": 56, "magnetic_order": "none"}, "notes_on_the_results": {"notes": ["The Born charges, as means over directions and each element's atoms, are 2.63 for Al, 2.30 for Ge and −1.83 for S. A line's dipole needn't follow from the mean Born charges, since their principal values run from 1.43 to 2.74 for Ge and from −3.03 to −0.65 for S."]}, "run_times": {"this_property": ["r²SCAN DFPT Γ-point phonons, permittivity and Born charges with their ground state (24 atoms, 18 k-points, further k-points of its own for the field's response): 56 s on 16 vCPUs (AMD EPYC)."]}}